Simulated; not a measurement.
{"formula": "Li2Nb4O11", "space_group": "C2/c", "property": "relaxed structure and formation energy", "method": {"name": "r²SCAN", "program": "dft", "known_error": "On oxides and halides in our tests, it missed measured formation enthalpies by 0.07 eV per atom and volumes by 1% on average. Its competing phases and elements may have used one too. Put on one zero, their energies agreed within 0.13 meV per atom in nine of ten, but about one magnetic run in fifty ended in another state."}, "notes": ["A learned potential took the relaxation's first steps, and DFT finished it. No distortion of lower symmetry was looked for, except any that an order of spins or orbitals brings, so the crystal may be unstable against one.", "The hull is built from a list of measured and predicted phases of these elements, in the same method. Most of those were relaxed by a learned potential and then loosely by DFT, which in a few left the potential's cell as it was.", "In our tests the cohesive energies of 22 transition metals missed by 0.4 eV per atom on average, and a compound carries its elements' errors in proportion.", "A label such as Nb1 counts that element's sites, in the structure's order.", "The formation energy is relative to bcc Li, bcc Nb and O₂ molecules.", "The relaxed crystal is itself among the listed phases, one from the Materials Project.", "In a wide-gap oxide of Ti, V, Nb, Ta, Mo or W, the gap in r²SCAN is typically 0 to 15% below the measured edge of absorption, by our tests."], "values": {"formation_energy_eV_per_atom": -2.797, "energy_above_hull_meV_per_atom": 47, "cohesive_energy_eV_per_atom": 6.33, "band_gap_eV": 3.14, "gap_is_direct": false, "least_direct_gap_eV": 3.37, "density_g_per_cm3": 4.54, "volume_Å3_per_atom": 12.08, "magnetic_order": "none", "dimensions_of_bonding": 3, "is_polar": false, "nearest_neighbours_Å": {"Nb–O": 1.91, "Li–O": 1.97}, "neighbours": {"Li": "4 O at 1.97 to 2.24 Å [LiO₄, all to one side, with angles of 78, 80, 115 and 119°]", "Nb1": "6 O (4 at 1.99 and 2 at 2.00 Å) [NbO₆ octahedron]", "Nb2": "7 O (6 at 1.96 to 2.03 and 1 at 2.30 Å) [NbO₇ pentagonal bipyramid]", "Nb3": "7 O (6 at 1.91 to 2.05 and 1 at 2.62 Å) [distorted NbO₇ pentagonal bipyramid]", "O1": "3 Nb (2 at 2.00 and 1 at 2.30 Å, the nearest two 150° apart)", "O2, O5 and O6": "2 Nb at 1.95 to 2.00 Å and 1 Li at 2.11 to 2.24 Å", "O3": "3 Nb (1 at 1.91, 1 at 2.00 and 1 at 2.62 Å, the nearest two 161° apart)", "O4": "1 Li at 1.97 Å and 3 Nb (1 at 2.03 and 2 at 2.05 Å)"}, "shortest_distances_of_other_pairs_Å": {"Li–Nb": 3.06, "Nb–Nb": 3.42, "Li–Li": 3.84}, "lowest_mixture_of_other_formulas": [{"formula": "LiNb3O8", "space_group": "P2_1/c", "share_of_atoms": 0.706, "formation_energy_eV_per_atom": -2.864, "structure_is_from": "the Materials Project"}, {"formula": "LiNbO3", "space_group": "R3c", "share_of_atoms": 0.294, "formation_energy_eV_per_atom": -2.797, "structure_is_from": "the Materials Project"}], "energy_above_that_mixture_meV_per_atom": 47}, "structure": {"cell": {"a": 10.968, "b": 6.156, "c": 12.712, "beta": 106.84}, "sites": [["Li", "8f", 0.1075, 0.2563, 0.5588], ["Nb", "4c", 0.25, 0.25, 0], ["Nb", "4e", 0, 0.617, 0.25], ["Nb", "8f", 0.1755, 0.0749, 0.2486], ["O", "4e", 0, 0.9913, 0.25], ["O", "8f", 0.077, 0.3374, 0.9079], ["O", "8f", 0.1152, 0.3656, 0.2474], ["O", "8f", 0.1576, 0.2532, 0.7206], ["O", "8f", 0.1693, 0.0731, 0.0935], ["O", "8f", 0.2465, 0.0093, 0.4058]], "relaxed_in": "r²SCAN", "before_relaxation": {"source": "a calculated one from the Materials Project", "space_group": "C2/c", "cell": {"a": 11.046, "b": 6.281, "c": 12.93, "beta": 106.53}, "sites": [["Li", "8f", 0.1062, 0.249, 0.5601], ["Nb", "4c", 0.25, 0.25, 0], ["Nb", "4e", 0, 0.6134, 0.25], ["Nb", "8f", 0.1774, 0.0737, 0.2501], ["O", "4e", 0, 0.9984, 0.25], ["O", "8f", 0.0765, 0.3363, 0.9072], ["O", "8f", 0.1186, 0.3696, 0.2486], ["O", "8f", 0.1569, 0.2506, 0.7195], ["O", "8f", 0.1679, 0.0781, 0.0941], ["O", "8f", 0.2459, 0.0109, 0.4071]]}}, "notes_on_the_results": {"notes": ["Through its 4 O, Li shares edges with 3 Nb, and corners with 3 Nb. Through its 6 O, Nb1 shares corners with 6 Li and 6 Nb (Nb–O–Nb 134 to 135°). Through their 7 O, Nb2 and Nb3 each share edges with 2 Li and 4 Nb, and corners with 4 Nb.", "Another structure of this formula, one from the Materials Project in space group C2/m, lies 45 meV per atom above the crystal.", "No moments survive from a start with parallel spins.", "The band gap is indirect, from Γ to the zone-boundary point k = (0.5, 0.5, −0.5). The least direct gap lies at the zone-boundary point k = (0.5, 0.5, −0.5). Here k is in the reciprocal axes of the conventional cell."]}, "run_times": {"relaxation_and_ground_state": ["The learned potential PET-MAD, first guess at the structure, which DFT may not use (34 atoms): 14 s on 4 vCPUs (AMD EPYC).", "r²SCAN single point (34 atoms, 30 k-points, spin-polarised): 11 s on 16 vCPUs (AMD EPYC).", "r²SCAN relaxation, 2 runs (34 atoms): 18 s (100 k-points, 2 steps) and 20 s (30 k-points, 9 steps) on 16 vCPUs (AMD EPYC).", "r²SCAN single point with band energies, 2 runs (34 atoms, 30 k-points): 11 s (bands at 18 k-points) and 20 s (bands at 64 k-points) on 16 vCPUs (AMD EPYC).", "Together these used 22 vCPU-minutes."]}}